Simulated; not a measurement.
{"formula": "C15H12N4O2", "space_group": "P-1", "property": "relaxed structure and formation energy", "method": {"name": "r²SCAN+rVV10", "program": "dft", "known_error": "On molecular and organic crystals with hydrogen in our tests, none with a Hubbard U, it put 14 formation energies 0.1 eV per atom below their measured enthalpies, and made volumes 5% too small, on average. Its competing phases and elements may have used any of our builds. Put on one zero, their energies agreed within 0.13 meV per atom in nine of ten, but about one magnetic run in fifty ended in another state."}, "notes": ["The hull is built from a list of measured and predicted phases of these elements, in the same method. Most of those were relaxed by a learned potential and then loosely by DFT, which in a few left the potential's cell as it was.", "The formation energy leaves out zero-point energy, which matters with so much hydrogen.", "The cohesive energy is relative to free atoms, and not to free molecules.", "An organic compound can lie far above the hull and still keep, since its bonds change only over high barriers.", "The groups are judged by their atoms' distances, and leave out bonds to metals.", "A label such as C1 counts that element's sites, in the structure's order.", "The formation energy is relative to graphite, H₂ molecules, O₂ molecules and N₂ molecules.", "Our list of phases has no other structure of this formula, so none was compared.", "In a crystal of molecules, the gap in r²SCAN+rVV10 was typically 35 to 45% narrower than by G₀W₀ in our tests."], "structure": {"cell": {"a": 6.923, "b": 9.415, "c": 9.834, "alpha": 82.93, "beta": 71.44, "gamma": 86.71}, "sites": [["C", "2i", 0.0146, 0.0277, 0.2856], ["C", "2i", 0.0308, 0.1262, 0.6962], ["C", "2i", 0.0188, 0.7774, 0.1978], ["C", "2i", 0.0597, 0.3567, 0.7327], ["C", "2i", 0.0618, 0.4931, 0.7744], ["C", "2i", 0.1556, 0.6023, 0.672], ["C", "2i", 0.2458, 0.4364, 0.4892], ["C", "2i", 0.2474, 0.5751, 0.5289], ["C", "2i", 0.356, 0.6611, 0.3991], ["C", "2i", 0.3812, 0.3115, 0.2614], ["C", "2i", 0.4085, 0.805, 0.3674], ["C", "2i", 0.4142, 0.5698, 0.2886], ["C", "2i", 0.4285, 0.2369, 0.8821], ["C", "2i", 0.4772, 0.3811, 0.8529], ["C", "2i", 0.4844, 0.145, 0.7736], ["H", "2i", 0.0079, 0.4907, 0.1137], ["H", "2i", 0.0336, 0.9303, 0.6102], ["H", "2i", 0.0614, 0.9139, 0.787], ["H", "2i", 0.1601, 0.7077, 0.7038], ["H", "2i", 0.1776, 0.0435, 0.2344], ["H", "2i", 0.2778, 0.3206, 0.1966], ["H", "2i", 0.3425, 0.1938, 0.9906], ["H", "2i", 0.3511, 0.2129, 0.3337], ["H", "2i", 0.3666, 0.8765, 0.4513], ["H", "2i", 0.4274, 0.4526, 0.9362], ["H", "2i", 0.4397, 0.0342, 0.8019], ["H", "2i", 0.4614, 0.6886, 0.8097], ["O", "2i", 0.137, 0.7108, 0.9719], ["O", "2i", 0.1944, 0.9273, 0.0048], ["N", "2i", 0.1341, 0.191, 0.5682], ["N", "2i", 0.1217, 0.8072, 0.0517], ["N", "2i", 0.1512, 0.3305, 0.5907], ["N", "2i", 0.3472, 0.4316, 0.3465]], "relaxed_in": "r²SCAN+rVV10", "before_relaxation": {"source": "a measured one from the Crystallography Open Database", "space_group": "P-1", "cell": {"a": 7.151, "b": 9.615, "c": 10.065, "alpha": 82.97, "beta": 70.02, "gamma": 87.23}, "sites": [["C", "2i", 0.0184, 0.0175, 0.2814], ["C", "2i", 0.0259, 0.1348, 0.7003], ["C", "2i", 0.0263, 0.7704, 0.1971], ["C", "2i", 0.051, 0.3604, 0.734], ["C", "2i", 0.0529, 0.4956, 0.7719], ["C", "2i", 0.1475, 0.6006, 0.6709], ["C", "2i", 0.2426, 0.4385, 0.4935], ["C", "2i", 0.2437, 0.5731, 0.5298], ["C", "2i", 0.3566, 0.6552, 0.4004], ["C", "2i", 0.3825, 0.3086, 0.2748], ["C", "2i", 0.4112, 0.796, 0.3653], ["C", "2i", 0.4164, 0.5646, 0.2946], ["C", "2i", 0.4211, 0.2498, 0.8761], ["C", "2i", 0.4708, 0.3891, 0.8455], ["C", "2i", 0.4778, 0.1588, 0.773], ["H", "2i", 0.0102, 0.4865, 0.1343], ["H", "2i", 0.0307, 0.9471, 0.6276], ["H", "2i", 0.0452, 0.9333, 0.7806], ["H", "2i", 0.1483, 0.6907, 0.6955], ["H", "2i", 0.1596, 0.0311, 0.2408], ["H", "2i", 0.2956, 0.3122, 0.2199], ["H", "2i", 0.3472, 0.2158, 0.969], ["H", "2i", 0.3581, 0.2244, 0.34], ["H", "2i", 0.3733, 0.8579, 0.4341], ["H", "2i", 0.4309, 0.45, 0.9153], ["H", "2i", 0.4402, 0.0654, 0.7977], ["H", "2i", 0.4816, 0.6907, 0.7877], ["O", "2i", 0.152, 0.7037, 0.9756], ["O", "2i", 0.2014, 0.9162, 0.0034], ["N", "2i", 0.13, 0.1969, 0.5738], ["N", "2i", 0.1321, 0.7987, 0.0512], ["N", "2i", 0.145, 0.3343, 0.5955], ["N", "2i", 0.3454, 0.4298, 0.354]]}}, "values": {"formation_energy_eV_per_atom": -0.028, "energy_above_hull_meV_per_atom": 304, "cohesive_energy_eV_per_atom": 5.14, "band_gap_eV": 2.19, "gap_is_direct": false, "least_direct_gap_eV": 2.24, "density_g_per_cm3": 1.54, "volume_Å3_per_atom": 9.13, "magnetic_order": "none", "covalent_groups_of_non_metals_per_formula_unit": {"C15H12N4O2": 1}, "dimensions_of_bonding": 0, "is_polar": false, "nearest_neighbours_Å": {"C–H": 1.08, "O–N": 1.24, "C–N": 1.33, "C–C": 1.38}, "neighbours": {"C1": "3 H at 1.09 Å and 1 C at 1.48 Å", "C2, C3, C4 and C12": "1 N at 1.33 to 1.40 Å and 2 C at 1.39 to 1.48 Å", "C5, C6, C11, C13, C14 and C15": "1 H at 1.08 to 1.09 Å and 2 C at 1.38 to 1.40 Å (C–C–C 117 to 122°)", "C7": "2 N at 1.35 and 1.36 Å and 1 C at 1.41 Å", "C8 and C9": "3 C at 1.39 to 1.43 Å", "C10": "3 H at 1.09 Å and 1 N at 1.45 Å", "H1, H2, H3, H4, H5, H6, H7, H8, H9, H10, H11 and H12": "1 C at 1.08 to 1.09 Å", "O1 and O2": "1 N at 1.24 to 1.25 Å", "N1": "1 C at 1.33 Å and 1 N at 1.38 Å (C–N–N 105°)", "N2": "2 O at 1.24 and 1.25 Å (122° apart) and 1 C at 1.39 Å", "N3": "2 C at 1.35 and 1.38 Å and 1 N at 1.38 Å", "N4": "3 C (1 at 1.36, 1 at 1.40 and 1 at 1.45 Å)"}, "lowest_mixture_of_other_formulas": [{"formula": "C", "share_of_atoms": 0.424}, {"formula": "NH4CH2O2N", "space_group": "Ibam", "share_of_atoms": 0.333, "formation_energy_eV_per_atom": -0.731, "structure_is_from": "the Materials Project"}, {"formula": "NH3", "space_group": "P2_13", "share_of_atoms": 0.242, "formation_energy_eV_per_atom": -0.365, "structure_is_from": "the Materials Project"}], "energy_above_that_mixture_meV_per_atom": 304}, "measured": ["Measured at an unlisted temperature: a = 7.151 Å, b = 9.615 Å, c = 10.065 Å, α = 82.97°, β = 70.02° and γ = 87.23° (Obulesu et al., Organic & biomolecular chemistry, 2015; COD 7154544). The relaxed volume is 6.6% smaller. In the measured cell, the relaxed fractional coordinates put every atom but H within 0.15 Å of its measured place, and every H within 0.31 Å. A measured place of H is often rough, above all where it was found with X-rays, which hardly see H and put it too near the atom that it is bonded to."], "notes_on_the_results": {"notes": ["DFT reaches this structure both by itself and after a learned potential has taken the relaxation's first steps. No distortion of lower symmetry was looked for, except any that an order of spins or orbitals brings, so the crystal may be unstable against one.", "Its volume ends 7% smaller than in the measured structure from which it began. The calculation leaves out thermal and zero-point expansion.", "The strongest bonds, judged by their lengths, form separate C₁₅H₁₂O₂N₄ groups, and the shortest contact between those is H–H at 2.14 Å. Between atoms other than H it is O–O at 2.97 Å.", "No moments survive from a start with parallel spins.", "The band gap is indirect, from the zone-boundary point k = (0.5, 0.5, 0) to the zone-boundary point k = (0.5, 0.5, 0.5). The least direct gap lies at a point near k = (0.5, 0.46, 0.25). Here k is in the reciprocal axes of the conventional cell."]}, "run_times": {"relaxation_and_ground_state": ["The learned potential PET-MAD, first guess at the structure, which DFT may not use (66 atoms): 48 s on 4 vCPUs (AMD EPYC).", "r²SCAN+rVV10 single point, 2 runs (66 atoms, 18 k-points, spin-polarised): 10 to 23 s each on 16 vCPUs.", "r²SCAN+rVV10 relaxation, 5 runs (66 atoms): from 15 s (12 k-points, 5 steps) to 69 s (12 k-points, 12 steps) on 16 vCPUs, summing to 3.2 min.", "r²SCAN+rVV10 single point with band energies, 2 runs (66 atoms, 18 k-points): 21 s (bands at 52 k-points) and 40 s (bands at 76 k-points) on 16 vCPUs (Intel Xeon).", "Together these used 79 vCPU-minutes."]}}